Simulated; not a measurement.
{"formula": "SrMg8Zn4", "space_group": "I4/mmm", "property": "Bader charges", "method": {"name": "r²SCAN, with Bader's analysis of the density", "program": "our DFT code", "known_error": "In our tests on over 100 crystals, our DFT code's and VASP's mean charges of an element differed by 0.01 e in the median, and by about 0.3 e at most, in perchlorates, where our DFT code's match a calculation with all the electrons."}, "notes": ["A Bader charge is not an oxidation state: in a salt it's usually smaller, and in an alloy it also counts how the atoms share the space.", "Our own script averages the atoms' charges, and gives any maximum of the density on a bond between two like atoms of a non-metal or metalloid to those atoms.", "Electrons between the atoms, as in an electride, count as an atom's unless the density has a maximum there."], "values": {"mean_charges_e": {"Sr": 1.21, "Mg": 1.13, "Zn": -2.36}, "mean_basin_volumes_Å3": {"Sr": 21.2, "Mg": 10.9, "Zn": 38.4}, "electrons_outside_the_atoms_per_formula_unit": 0.76}, "structure": {"cell": {"a": 9.88, "c": 5.527}, "sites": [["Sr", "2a", 0, 0, 0], ["Mg", "8i", 0.3496, 0, 0], ["Mg", "8j", 0.282, 0.5, 0], ["Zn", "8f", 0.25, 0.25, 0.25]], "relaxed_in": "r²SCAN", "starting_structure": "a calculated one from the Alexandria database"}, "ground_state": {"method": "r²SCAN", "program": "our DFT code", "energy_above_hull_meV_per_atom": 5, "magnetic_order": "none"}, "notes_on_the_results": {"notes": ["The density has maxima away from the nuclei, whose 0.76 electrons per formula unit belong to no atom.", "The basins leave out 3% of the cell, where the density is under 0.001 electrons per bohr³ or belongs to no atom."]}, "run_times": {"this_property": ["Our DFT code, r²SCAN single point with Bader charges (13 atoms, 320 k-points): 41 s on 4 vCPUs (AMD EPYC)."]}}